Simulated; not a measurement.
{"formula": "La5Ir6In11", "space_group": "Cmmm", "property": "electric field gradients and quadrupole couplings", "method": {"name": "r²SCAN", "program": "dft", "known_error": "These runs use's own PAW data, which differ from the ground state's."}, "notes": ["The gradients are for atoms at rest. Vzz is the tensor's principal value of largest size. A coupling is the size of eQVzz/h, for the isotope's tabulated quadrupole moment Q (Stone, IAEA, INDC(NDS)-0833, 2021). A site's number counts its element's sites in the structure's order.", "Spin–orbit coupling is left out, which can move the gradients at and beside Ir and In. In our tests it moved some heavy elements' by next to nothing, and Bi's in Bi₂Se₃ by over half."], "values": {"sites": {"La1": {"Vzz_1e21_V_per_m2": 11.7, "asymmetry": 0.73, "isotope": "139La", "quadrupole_coupling_size_MHz": 58.1, "highest_NQR_line_MHz": 11.7}, "La2": {"Vzz_1e21_V_per_m2": -4.53, "asymmetry": 0.69, "isotope": "139La", "quadrupole_coupling_size_MHz": 22.6, "highest_NQR_line_MHz": 4.6}, "Ir1": {"Vzz_1e21_V_per_m2": -16.7, "asymmetry": 0.15, "Vzz_axis": "along b (towards a neighbouring In)", "isotope": "191Ir", "quadrupole_coupling_size_MHz": 330, "highest_NQR_line_MHz": 166}, "Ir2": {"Vzz_1e21_V_per_m2": 31.1, "asymmetry": 0.04, "Vzz_axis": "towards a neighbouring La", "isotope": "191Ir", "quadrupole_coupling_size_MHz": 614, "highest_NQR_line_MHz": 307}, "In1": {"Vzz_1e21_V_per_m2": 29.0, "asymmetry": 0.26, "isotope": "115In", "quadrupole_coupling_size_MHz": 541, "highest_NQR_line_MHz": 89.6}, "In2": {"Vzz_1e21_V_per_m2": 8.61, "asymmetry": 0.2, "isotope": "115In", "quadrupole_coupling_size_MHz": 161, "highest_NQR_line_MHz": 26.7}, "In3": {"Vzz_1e21_V_per_m2": 14.5, "asymmetry": 0.3, "isotope": "115In", "quadrupole_coupling_size_MHz": 271, "highest_NQR_line_MHz": 44.8}, "In4": {"Vzz_1e21_V_per_m2": 14.3, "asymmetry": 0.66, "isotope": "115In", "quadrupole_coupling_size_MHz": 268, "highest_NQR_line_MHz": 43.0}, "In5": {"Vzz_1e21_V_per_m2": 16.2, "asymmetry": 0.78, "isotope": "115In", "quadrupole_coupling_size_MHz": 302, "highest_NQR_line_MHz": 47.8}}}, "structure": {"cell": {"a": 15.119, "b": 15.08, "c": 4.477}, "sites": [["La", "2a", 0, 0, 0], ["La", "8q", 0.1329, 0.3216, 0.5], ["Ir", "4i", 0, 0.3993, 0], ["Ir", "8q", 0.0873, 0.1371, 0.5], ["In", "2c", 0.5, 0, 0.5], ["In", "4g", 0.3446, 0, 0], ["In", "4h", 0.2064, 0, 0.5], ["In", "4i", 0, 0.2196, 0], ["In", "8p", 0.1939, 0.1497, 0]], "relaxed_in": "r²SCAN", "starting_structure": "a guess, made by putting other elements into another crystal's structure, and relaxing or resizing it with learned potentials"}, "ground_state": {"method": "r²SCAN", "program": "dft", "energy_above_hull_meV_per_atom": 0, "magnetic_order": "none"}, "notes_on_the_results": {"notes": ["By Löwdin's projections in the DFT code, Ir1's d orbitals hold 8.14 electrons, and dxy + dx²−y² − (dxz + dyz)/2 − dz² is 0.00, with z along the axis of Vzz; Ir2's d orbitals hold 8.14 electrons, and dxy + dx²−y² − (dxz + dyz)/2 − dz² is −0.12, with z along the axis of Vzz. These counts move charge from anions to cations, so they compare only between sites with like neighbours, and to about 0.03 electron. A positive imbalance makes Vzz more positive, but uneven p orbitals, which aren't counted, often outweigh it.", "The gradient at Ir1 and Ir2 is less sure than the known error says.", "At La1, La2, In1, In2, In3, In4 and In5, a coarser mesh of k-points may change the gradient by up to a quarter, or by 0.04 × 10²¹ V/m² where it is small."]}, "run_times": {"this_property": ["r²SCAN single point with electric field gradients (22 atoms, 360 k-points): 2.1 min on 4 vCPUs (Intel Xeon).", "r²SCAN single point with electric field gradients on a coarser k-mesh as a check (22 atoms, 192 k-points): 2.9 min on 4 vCPUs (Intel Xeon).", "r²SCAN single point (22 atoms, 192 k-points): 43 s on 16 vCPUs (Intel Xeon).", "Together these used 31 vCPU-minutes."]}}